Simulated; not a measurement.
{"material": "amorphous Ge₀.₆Al₀.₄O₁.₁N₀.₄₇ on 4H-SiC", "family": "amorphous insulators on GaN and silicon carbide", "design": {"channel": "4H-SiC", "host": "Ge", "guest": "Al", "share": 0.4, "nitrogen": 0.3}, "what": "one periodic stack of amorphous Ge₀.₆Al₀.₄O₁.₁N₀.₄₇ and 4H-SiC(0001), with two interfaces", "formula": "Al18C120Ge27H24N24O57Si120", "method": "Quenched from the melt with the learned potential PET-MAD, and partly relaxed in r²SCAN with the channel's inner planes held. The barriers use this stack's line-up, HSE06 edges for the channel, and dielectric-dependent PBE0 edges for the vibrating glass. The channel is two mirrored halves, whose backs are capped with hydrogen and face each other across a gap.", "check_against_measurements": {"summary": "Barriers for holes were compared with 18 photoemission values from three groups, mostly of simple oxides on GaN. A change of insulator within one group's values was 0.63 eV off, against 1.03 eV for predicting no change, but among the metal oxides alone it was hardly better than predicting no change. Barriers for electrons failed the same check (1.6 eV off, no better than no change), and oxynitrides, the interface's own dipole and the other properties are unchecked.", "properties": {"barrier for holes": {"bar": "missed, with an error in a change of 0.63 eV, where 0.5 was allowed and predicting no change gives 1.03", "least_change_taken_as_resolved": "0.65 eV"}}, "failed": {"barrier for electrons": "an error in a change of 1.63 eV, against a bar of 0.50 and 1.60 for predicting no change"}}, "known_limit": "Against 12 measured cases on GaN and SiC, ten of this method's conduction edges were within about 0.8 eV, as often high as low. MgO's was about 3 eV too low, and that of an oxide of Al and Ti 1.5 eV too high. So a change in the barrier for electrons between insulators was no better than predicting none.", "caveats": ["By our own rule, a cell is partly crystallised if its cations' strongest Bragg peak is over half a perfect crystal's. Glassy ones have 0.15 to 0.4 of it, and some lie between.", "The hybrid's gaps of these glasses can miss those of real films by about 2 eV either way. Silica's is 9.9 eV against a measured 8.9 (Afanas'ev and Stesmans, 2000), and MgO's barriers on GaN are 2.3 eV for holes and 0.1 for electrons, against a measured 1.2 and 2.8 (Supardan and colleagues, 2019)."], "quench_ps": 13.8, "partly_crystallised": false, "strongest_bragg_peak_of_the_cations": 0.194, "barriers_ev": {"electrons": 0.257, "holes": 1.73}, "r2scan_gap_at_one_k_point_ev": 0.016, "largest_force_left_ev_angstrom": 0.098, "structure_from_learned_potential": {"lattice_angstrom": [[9.228, 5.328, 0.0], [-9.228, 5.328, 0.0], [0.0, 0.0, 45.779]], "sites_fractional": [["Si", 0.9978, 0.5001, 0.5984], ["Si", 0.1644, 0.8345, 0.5997], ["Si", 0.9981, 0.0008, 0.5977], ["Si", 0.1642, 0.335, 0.599], ["Si", 0.3345, 0.6693, 0.5997], ["Si", 0.3277, 0.1679, 0.6013], ["Si", 0.5008, 0.5049, 0.5989], ["Si", 0.6716, 0.8376, 0.5973], ["Si", 0.5034, 0.0058, 0.6009], ["Si", 0.6633, 0.3395, 0.6002], ["Si", 0.8354, 0.6693, 0.5987], ["Si", 0.8326, 0.1686, 0.5983], ["C", 0.1673, 0.6686, 0.5856], ["C", 0.3346, 0.0029, 0.5866], ["C", 0.1659, 0.1689, 0.5852], ["C", 0.3323, 0.5019, 0.585], ["C", 0.5022, 0.8378, 0.5856], ["C", 0.4954, 0.3345, 0.5858], ["C", 0.6684, 0.6693, 0.5843], ["C", 0.8331, 0.003, 0.5836], ["C", 0.6658, 0.1713, 0.5858], ["C", 0.8311, 0.5009, 0.5848], ["C", 0.0007, 0.8352, 0.584], ["C", 0.9989, 0.3339, 0.5839], ["Si", 0.1669, 0.667, 0.5443], ["Si", 0.3338, 0.0008, 0.5448], ["Si", 0.167, 0.1672, 0.5441], ["Si", 0.3328, 0.5002, 0.5441], ["Si", 0.5001, 0.8344, 0.5442], ["Si", 0.4987, 0.3331, 0.5444], ["Si", 0.667, 0.6669, 0.5436], ["Si", 0.8332, 0.0005, 0.5432], ["Si", 0.6662, 0.1676, 0.5444], ["Si", 0.8326, 0.4998, 0.544], ["Si", 0.0003, 0.8334, 0.5436], ["Si", 0.9998, 0.3333, 0.5436], ["C", 0.1667, 0.5, 0.53], ["C", 0.3333, 0.8333, 0.53], ["C", 0.1667, 1.0, 0.53], ["C", 0.3333, 0.3333, 0.53], ["C", 0.5, 0.6667, 0.53], ["C", 0.5, 0.1667, 0.53], ["C", 0.6667, 0.5, 0.53], ["C", 0.8333, 0.8333, 0.53], ["C", 0.6667, 1.0, 0.53], ["C", 0.8333, 0.3333, 0.53], ["C", 0.0, 0.6667, 0.53], ["C", 0.0, 0.1667, 0.53], ["Si", 0.1667, 0.5, 0.4886], ["Si", 0.3333, 0.8333, 0.4886], ["Si", 0.1667, 1.0, 0.4886], ["Si", 0.3333, 0.3333, 0.4886], ["Si", 0.5, 0.6667, 0.4886], ["Si", 0.5, 0.1667, 0.4886], ["Si", 0.6667, 0.5, 0.4886], ["Si", 0.8333, 0.8333, 0.4886], ["Si", 0.6667, 1.0, 0.4886], ["Si", 0.8333, 0.3333, 0.4886], ["Si", 0.0, 0.6667, 0.4886], ["Si", 0.0, 0.1667, 0.4886], ["C", 0.1667, 0.6667, 0.4748], ["C", 0.3333, 0.0, 0.4748], ["C", 0.1667, 0.1667, 0.4748], ["C", 0.3333, 0.5, 0.4748], ["C", 0.5, 0.8333, 0.4748], ["C", 0.5, 0.3333, 0.4748], ["C", 0.6667, 0.6667, 0.4748], ["C", 0.8333, 0.0, 0.4748], ["C", 0.6667, 0.1667, 0.4748], ["C", 0.8333, 0.5, 0.4748], ["C", 0.0, 0.8333, 0.4748], ["C", 0.0, 0.3333, 0.4748], ["Si", 0.1667, 0.6667, 0.4336], ["Si", 0.3333, 0.0, 0.4336], ["Si", 0.1667, 0.1667, 0.4336], ["Si", 0.3333, 0.5, 0.4336], ["Si", 0.5, 0.8333, 0.4336], ["Si", 0.5, 0.3333, 0.4336], ["Si", 0.6667, 0.6667, 0.4336], ["Si", 0.8333, 0.0, 0.4336], ["Si", 0.6667, 0.1667, 0.4336], ["Si", 0.8333, 0.5, 0.4336], ["Si", 0.0, 0.8333, 0.4336], ["Si", 0.0, 0.3333, 0.4336], ["C", 1.0, 0.5, 0.42], ["C", 0.1667, 0.8333, 0.42], ["C", 0.0, 0.0, 0.42], ["C", 0.1667, 0.3333, 0.42], ["C", 0.3333, 0.6667, 0.42], ["C", 0.3333, 0.1667, 0.42], ["C", 0.5, 0.5, 0.42], ["C", 0.6667, 0.8333, 0.42], ["C", 0.5, 1.0, 0.42], ["C", 0.6667, 0.3333, 0.42], ["C", 0.8333, 0.6667, 0.42], ["C", 0.8333, 0.1667, 0.42], ["Si", 1.0, 0.5, 0.3786], ["Si", 0.1667, 0.8333, 0.3786], ["Si", 0.0, 0.0, 0.3786], ["Si", 0.1667, 0.3333, 0.3786], ["Si", 0.3333, 0.6667, 0.3786], ["Si", 0.3333, 0.1667, 0.3786], ["Si", 0.5, 0.5, 0.3786], ["Si", 0.6667, 0.8333, 0.3786], ["Si", 0.5, 1.0, 0.3786], ["Si", 0.6667, 0.3333, 0.3786], ["Si", 0.8333, 0.6667, 0.3786], ["Si", 0.8333, 0.1667, 0.3786], ["C", 0.1667, 0.6667, 0.3648], ["C", 0.3333, 0.0, 0.3648], ["C", 0.1667, 0.1667, 0.3648], ["C", 0.3333, 0.5, 0.3648], ["C", 0.5, 0.8333, 0.3648], ["C", 0.5, 0.3333, 0.3648], ["C", 0.6667, 0.6667, 0.3648], ["C", 0.8333, 0.0, 0.3648], ["C", 0.6667, 0.1667, 0.3648], ["C", 0.8333, 0.5, 0.3648], ["C", 0.0, 0.8333, 0.3648], ["C", 0.0, 0.3333, 0.3648], ["H", 0.1667, 0.6667, 0.3415], ["H", 0.3333, 0.0, 0.3415], ["H", 0.1667, 0.1667, 0.3415], ["H", 0.3333, 0.5, 0.3415], ["H", 0.5, 0.8333, 0.3415], ["H", 0.5, 0.3333, 0.3415], ["H", 0.6667, 0.6667, 0.3415], ["H", 0.8333, 0.0, 0.3415], ["H", 0.6667, 0.1667, 0.3415], ["H", 0.8333, 0.5, 0.3415], ["H", 0.0, 0.8333, 0.3415], ["H", 0.0, 0.3333, 0.3415], ["Si", 0.9982, 0.5035, 0.9992], ["Si", 0.1677, 0.8432, 0.9982], ["Si", 0.9985, 0.0055, 0.0004], ["Si", 0.1693, 0.3359, 0.9981], ["Si", 0.3357, 0.6659, 0.9987], ["Si", 0.3362, 0.1723, 0.0007], ["Si", 0.498, 0.5011, 0.0014], ["Si", 0.6653, 0.8366, 0.9988], ["Si", 0.4988, 0.0017, 0.0002], ["Si", 0.6615, 0.3332, 0.9993], ["Si", 0.8325, 0.6736, 0.9996], ["Si", 0.8318, 0.1696, 0.9995], ["C", 0.1675, 0.6721, 0.0117], ["C", 0.3331, 0.0031, 0.0138], ["C", 0.166, 0.1692, 0.0138], ["C", 0.3312, 0.4996, 0.0145], ["C", 0.4999, 0.8343, 0.0136], ["C", 0.5012, 0.3374, 0.0153], ["C", 0.6665, 0.6713, 0.0132], ["C", 0.831, 0.0022, 0.0139], ["C", 0.6664, 0.1702, 0.014], ["C", 0.8313, 0.5039, 0.0128], ["C", 0.9996, 0.8377, 0.0135], ["C", 0.0008, 0.3368, 0.0124], ["Si", 0.1671, 0.668, 0.0538], ["Si", 0.3331, 0.0001, 0.0547], ["Si", 0.1665, 0.1675, 0.0547], ["Si", 0.3324, 0.4994, 0.0549], ["Si", 0.5002, 0.8332, 0.0545], ["Si", 0.5004, 0.3338, 0.0554], ["Si", 0.6668, 0.6679, 0.0547], ["Si", 0.8325, 0.0002, 0.0548], ["Si", 0.6667, 0.1674, 0.0548], ["Si", 0.8327, 0.5006, 0.0544], ["Si", 0.0002, 0.8341, 0.0547], ["Si", 0.0004, 0.334, 0.0542], ["C", 0.1667, 0.5, 0.0686], ["C", 0.3333, 0.8333, 0.0686], ["C", 0.1667, 1.0, 0.0686], ["C", 0.3333, 0.3333, 0.0686], ["C", 0.5, 0.6667, 0.0686], ["C", 0.5, 0.1667, 0.0686], ["C", 0.6667, 0.5, 0.0686], ["C", 0.8333, 0.8333, 0.0686], ["C", 0.6667, 1.0, 0.0686], ["C", 0.8333, 0.3333, 0.0686], ["C", 0.0, 0.6667, 0.0686], ["C", 0.0, 0.1667, 0.0686], ["Si", 0.1667, 0.5, 0.11], ["Si", 0.3333, 0.8333, 0.11], ["Si", 0.1667, 1.0, 0.11], ["Si", 0.3333, 0.3333, 0.11], ["Si", 0.5, 0.6667, 0.11], ["Si", 0.5, 0.1667, 0.11], ["Si", 0.6667, 0.5, 0.11], ["Si", 0.8333, 0.8333, 0.11], ["Si", 0.6667, 1.0, 0.11], ["Si", 0.8333, 0.3333, 0.11], ["Si", 0.0, 0.6667, 0.11], ["Si", 0.0, 0.1667, 0.11], ["C", 0.1667, 0.6667, 0.1238], ["C", 0.3333, 0.0, 0.1238], ["C", 0.1667, 0.1667, 0.1238], ["C", 0.3333, 0.5, 0.1238], ["C", 0.5, 0.8333, 0.1238], ["C", 0.5, 0.3333, 0.1238], ["C", 0.6667, 0.6667, 0.1238], ["C", 0.8333, 0.0, 0.1238], ["C", 0.6667, 0.1667, 0.1238], ["C", 0.8333, 0.5, 0.1238], ["C", 0.0, 0.8333, 0.1238], ["C", 0.0, 0.3333, 0.1238], ["Si", 0.1667, 0.6667, 0.165], ["Si", 0.3333, 0.0, 0.165], ["Si", 0.1667, 0.1667, 0.165], ["Si", 0.3333, 0.5, 0.165], ["Si", 0.5, 0.8333, 0.165], ["Si", 0.5, 0.3333, 0.165], ["Si", 0.6667, 0.6667, 0.165], ["Si", 0.8333, 0.0, 0.165], ["Si", 0.6667, 0.1667, 0.165], ["Si", 0.8333, 0.5, 0.165], ["Si", 0.0, 0.8333, 0.165], ["Si", 0.0, 0.3333, 0.165], ["C", 1.0, 0.5, 0.1786], ["C", 0.1667, 0.8333, 0.1786], ["C", 0.0, 0.0, 0.1786], ["C", 0.1667, 0.3333, 0.1786], ["C", 0.3333, 0.6667, 0.1786], ["C", 0.3333, 0.1667, 0.1786], ["C", 0.5, 0.5, 0.1786], ["C", 0.6667, 0.8333, 0.1786], ["C", 0.5, 1.0, 0.1786], ["C", 0.6667, 0.3333, 0.1786], ["C", 0.8333, 0.6667, 0.1786], ["C", 0.8333, 0.1667, 0.1786], ["Si", 1.0, 0.5, 0.22], ["Si", 0.1667, 0.8333, 0.22], ["Si", 0.0, 0.0, 0.22], ["Si", 0.1667, 0.3333, 0.22], ["Si", 0.3333, 0.6667, 0.22], ["Si", 0.3333, 0.1667, 0.22], ["Si", 0.5, 0.5, 0.22], ["Si", 0.6667, 0.8333, 0.22], ["Si", 0.5, 1.0, 0.22], ["Si", 0.6667, 0.3333, 0.22], ["Si", 0.8333, 0.6667, 0.22], ["Si", 0.8333, 0.1667, 0.22], ["C", 0.1667, 0.6667, 0.2338], ["C", 0.3333, 0.0, 0.2338], ["C", 0.1667, 0.1667, 0.2338], ["C", 0.3333, 0.5, 0.2338], ["C", 0.5, 0.8333, 0.2338], ["C", 0.5, 0.3333, 0.2338], ["C", 0.6667, 0.6667, 0.2338], ["C", 0.8333, 0.0, 0.2338], ["C", 0.6667, 0.1667, 0.2338], ["C", 0.8333, 0.5, 0.2338], ["C", 0.0, 0.8333, 0.2338], ["C", 0.0, 0.3333, 0.2338], ["H", 0.1667, 0.6667, 0.2572], ["H", 0.3333, 0.0, 0.2572], ["H", 0.1667, 0.1667, 0.2572], ["H", 0.3333, 0.5, 0.2572], ["H", 0.5, 0.8333, 0.2572], ["H", 0.5, 0.3333, 0.2572], ["H", 0.6667, 0.6667, 0.2572], ["H", 0.8333, 0.0, 0.2572], ["H", 0.6667, 0.1667, 0.2572], ["H", 0.8333, 0.5, 0.2572], ["H", 0.0, 0.8333, 0.2572], ["H", 0.0, 0.3333, 0.2572], ["Al", 0.6596, 0.0132, 0.9483], ["Al", 0.3593, 0.1632, 0.8385], ["O", 0.8438, 0.5382, 0.7867], ["O", 0.5109, 0.5288, 0.6339], ["O", 0.9949, 0.0159, 0.8543], ["N", 0.1669, 0.7493, 0.7448], ["N", 0.6673, 0.098, 0.9123], ["O", 0.2923, 0.9389, 0.6907], ["O", 0.952, 0.5375, 0.8412], ["O", 0.6274, 0.2102, 0.7646], ["Ge", 0.4868, 0.0587, 0.8942], ["Ge", 0.9235, 0.5975, 0.9416], ["O", 0.9447, 0.7744, 0.8365], ["Ge", 0.7208, 0.3015, 0.9152], ["N", 0.6127, 0.9867, 0.8035], ["O", 0.7146, 0.2967, 0.8234], ["Ge", 0.3106, 0.7303, 0.8959], ["O", 0.3467, 0.6461, 0.9644], ["O", 0.652, 0.353, 0.6351], ["O", 0.6516, 0.4496, 0.867], ["O", 0.1579, 0.0152, 0.7398], ["Al", 0.3347, 0.5028, 0.9414], ["O", 0.1943, 0.0915, 0.9236], ["N", 0.9989, 0.1536, 0.9052], ["O", 0.8965, 0.7651, 0.7348], ["O", 0.9177, 0.8651, 0.6808], ["N", 0.7678, 0.076, 0.8508], ["Ge", 0.1944, 0.9134, 0.7635], ["N", 0.0281, 0.3881, 0.6884], ["O", 0.6769, 0.8355, 0.634], ["N", 0.7453, 0.0075, 0.6838], ["Al", 0.8641, 0.3369, 0.711], ["O", 0.3593, 0.6767, 0.6349], ["O", 0.8386, 0.4635, 0.732], ["O", 0.9035, 0.9817, 0.7995], ["N", 0.8414, 0.332, 0.8843], ["O", 0.6399, 0.3272, 0.9639], ["Al", 0.8877, 0.8266, 0.8695], ["N", 0.3406, 0.4258, 0.6848], ["N", 0.1623, 0.8397, 0.6369], ["Ge", 0.3654, 0.4642, 0.8285], ["Ge", 0.1136, 0.0942, 0.8865], ["O", 0.5793, 0.4435, 0.7613], ["O", 0.85, 0.211, 0.7362], ["N", 0.5737, 0.9318, 0.7369], ["O", 0.7704, 0.4832, 0.9212], ["Ge", 0.5545, 0.5855, 0.7711], ["O", 0.4623, 0.5408, 0.8641], ["O", 0.1217, 0.1289, 0.6903], ["Al", 0.4741, 0.3831, 0.8831], ["O", 0.0107, 0.6826, 0.689], ["O", 0.5227, 0.2409, 0.9102], ["N", 0.5053, 0.017, 0.6397], ["Ge", 0.7518, 0.9542, 0.8213], ["N", 0.7138, 0.258, 0.6847], ["O", 0.1929, 0.4404, 0.8334], ["Ge", 0.1297, 0.5825, 0.7646], ["O", 0.4945, 0.4939, 0.9657], ["Ge", 0.1887, 0.7628, 0.7052], ["Al", 0.0378, 0.9602, 0.8197], ["Al", 0.1374, 0.568, 0.8379], ["O", 0.9915, 0.0141, 0.9646], ["O", 0.2965, 0.212, 0.8717], ["Al", 0.9895, 0.7811, 0.6569], ["O", 0.0491, 0.8969, 0.8925], ["O", 0.5563, 0.7115, 0.6867], ["N", 0.1799, 0.3366, 0.9603], ["Al", 0.8424, 0.1578, 0.8863], ["Ge", 0.9634, 0.6602, 0.8106], ["N", 0.3114, 0.1507, 0.639], ["Ge", 0.747, 0.7611, 0.9395], ["Ge", 0.4783, 0.756, 0.7192], ["N", 0.742, 0.7556, 0.8999], ["O", 0.5041, 0.8189, 0.8857], ["O", 0.8471, 0.6752, 0.6336], ["N", 0.4811, 0.0974, 0.8554], ["N", 0.8366, 0.1659, 0.6357], ["Ge", 0.3256, 0.9888, 0.6525], ["Al", 0.7144, 0.397, 0.7648], ["O", 0.819, 0.1567, 0.9641], ["Ge", 0.5204, 0.5306, 0.7032], ["Al", 0.8725, 0.8554, 0.7652], ["Ge", 0.5461, 0.0259, 0.7694], ["O", 0.4258, 0.4156, 0.9179], ["O", 0.2198, 0.0486, 0.8172], ["Al", 0.4858, 0.3328, 0.946], ["O", 0.9811, 0.5016, 0.9636], ["N", 0.8381, 0.6884, 0.961], ["Al", 0.5137, 0.6814, 0.6489], ["O", 0.9799, 0.9886, 0.6324], ["O", 0.1617, 0.8629, 0.9631], ["Ge", 0.2831, 0.235, 0.6724], ["N", 0.3299, 0.905, 0.9093], ["O", 0.284, 0.5712, 0.9107], ["N", 0.4813, 0.6032, 0.7364], ["N", 0.67, 0.8463, 0.9599], ["Ge", 0.779, 0.4026, 0.8556], ["O", 0.3657, 0.9761, 0.7785], ["O", 0.8861, 0.9848, 0.7368], ["O", 0.4227, 0.3399, 0.8246], ["Ge", 0.0833, 0.1675, 0.9413], ["Ge", 0.7645, 0.0383, 0.7226], ["Ge", 0.6827, 0.1088, 0.6612], ["Al", 0.8508, 0.6174, 0.7134], ["Ge", 0.6318, 0.1112, 0.834], ["O", 0.1482, 0.3308, 0.6346], ["Ge", 0.5896, 0.7239, 0.876], ["O", 0.3513, 0.1887, 0.9661], ["O", 0.0624, 0.6989, 0.9177], ["O", 0.5077, 0.9977, 0.9654], ["Ge", 0.166, 0.895, 0.9242], ["Ge", 0.6231, 0.352, 0.6736], ["O", 0.4448, 0.2505, 0.688], ["Al", 0.996, 0.3381, 0.6495], ["O", 0.9955, 0.4865, 0.6333], ["O", 0.7122, 0.7949, 0.8454], ["N", 0.2958, 0.6729, 0.7019], ["O", 0.2319, 0.7023, 0.8619], ["Al", 0.0187, 0.9719, 0.7132], ["O", 0.7049, 0.7461, 0.7814], ["O", 0.1332, 0.6574, 0.803], ["N", 0.6783, 0.5259, 0.6918], ["Al", 0.8432, 0.9539, 0.658], ["O", 0.0274, 0.8388, 0.7864], ["O", 0.4274, 0.5738, 0.7975], ["Ge", 0.2131, 0.4828, 0.6929]]}, "structure_after_r2scan": {"lattice_angstrom": [[9.228, 5.328, 0.0], [-9.228, 5.328, 0.0], [0.0, 0.0, 45.779]], "sites_fractional": [["Si", 0.999, 0.4992, 0.5986], ["Si", 0.1652, 0.8319, 0.5993], ["Si", 0.9983, 0.0007, 0.5983], ["Si", 0.1662, 0.3347, 0.599], ["Si", 0.3358, 0.6671, 0.5996], ["Si", 0.3286, 0.1634, 0.6015], ["Si", 0.5012, 0.5012, 0.5988], ["Si", 0.6716, 0.8337, 0.597], ["Si", 0.5048, 0.0018, 0.6007], ["Si", 0.6641, 0.3355, 0.6004], ["Si", 0.8358, 0.6668, 0.5985], ["Si", 0.8338, 0.1686, 0.5978], ["C", 0.1675, 0.6655, 0.5854], ["C", 0.3349, 0.9995, 0.5865], ["C", 0.1663, 0.167, 0.5856], ["C", 0.3329, 0.4995, 0.5849], ["C", 0.5025, 0.8346, 0.5855], ["C", 0.4957, 0.3309, 0.5861], ["C", 0.6686, 0.6659, 0.5842], ["C", 0.8326, 0.0003, 0.5837], ["C", 0.6647, 0.1685, 0.5855], ["C", 0.8313, 0.4981, 0.5851], ["C", 0.0005, 0.8338, 0.5844], ["C", 0.0001, 0.3332, 0.5839], ["Si", 0.1672, 0.6667, 0.5441], ["Si", 0.3343, 0.0004, 0.5446], ["Si", 0.1675, 0.1672, 0.5442], ["Si", 0.3332, 0.5, 0.544], ["Si", 0.5005, 0.8341, 0.544], ["Si", 0.499, 0.3327, 0.5445], ["Si", 0.6674, 0.6666, 0.5435], ["Si", 0.8333, 0.0004, 0.5432], ["Si", 0.6664, 0.1671, 0.5441], ["Si", 0.8328, 0.4995, 0.544], ["Si", 0.0005, 0.8337, 0.5437], ["Si", 0.0004, 0.3337, 0.5435], ["C", 0.1667, 0.5, 0.53], ["C", 0.3333, 0.8333, 0.53], ["C", 0.1667, 1.0, 0.53], ["C", 0.3333, 0.3333, 0.53], ["C", 0.5, 0.6667, 0.53], ["C", 0.5, 0.1667, 0.53], ["C", 0.6667, 0.5, 0.53], ["C", 0.8333, 0.8333, 0.53], ["C", 0.6667, 1.0, 0.53], ["C", 0.8333, 0.3333, 0.53], ["C", 0.0, 0.6667, 0.53], ["C", 0.0, 0.1667, 0.53], ["Si", 0.1667, 0.5, 0.4886], ["Si", 0.3333, 0.8333, 0.4886], ["Si", 0.1667, 1.0, 0.4886], ["Si", 0.3333, 0.3333, 0.4886], ["Si", 0.5, 0.6667, 0.4886], ["Si", 0.5, 0.1667, 0.4886], ["Si", 0.6667, 0.5, 0.4886], ["Si", 0.8333, 0.8333, 0.4886], ["Si", 0.6667, 1.0, 0.4886], ["Si", 0.8333, 0.3333, 0.4886], ["Si", 0.0, 0.6667, 0.4886], ["Si", 0.0, 0.1667, 0.4886], ["C", 0.1667, 0.6667, 0.4748], ["C", 0.3333, 0.0, 0.4748], ["C", 0.1667, 0.1667, 0.4748], ["C", 0.3333, 0.5, 0.4748], ["C", 0.5, 0.8333, 0.4748], ["C", 0.5, 0.3333, 0.4748], ["C", 0.6667, 0.6667, 0.4748], ["C", 0.8333, 0.0, 0.4748], ["C", 0.6667, 0.1667, 0.4748], ["C", 0.8333, 0.5, 0.4748], ["C", 0.0, 0.8333, 0.4748], ["C", 0.0, 0.3333, 0.4748], ["Si", 0.1667, 0.6667, 0.4336], ["Si", 0.3333, 0.0, 0.4336], ["Si", 0.1667, 0.1667, 0.4336], ["Si", 0.3333, 0.5, 0.4336], ["Si", 0.5, 0.8333, 0.4336], ["Si", 0.5, 0.3333, 0.4336], ["Si", 0.6667, 0.6667, 0.4336], ["Si", 0.8333, 0.0, 0.4336], ["Si", 0.6667, 0.1667, 0.4336], ["Si", 0.8333, 0.5, 0.4336], ["Si", 0.0, 0.8333, 0.4336], ["Si", 0.0, 0.3333, 0.4336], ["C", 1.0, 0.5, 0.42], ["C", 0.1667, 0.8333, 0.42], ["C", 0.0, 0.0, 0.42], ["C", 0.1667, 0.3333, 0.42], ["C", 0.3333, 0.6667, 0.42], ["C", 0.3333, 0.1667, 0.42], ["C", 0.5, 0.5, 0.42], ["C", 0.6667, 0.8333, 0.42], ["C", 0.5, 1.0, 0.42], ["C", 0.6667, 0.3333, 0.42], ["C", 0.8333, 0.6667, 0.42], ["C", 0.8333, 0.1667, 0.42], ["Si", 1.0, 0.5, 0.3786], ["Si", 0.1667, 0.8333, 0.3786], ["Si", 0.0, 0.0, 0.3786], ["Si", 0.1667, 0.3333, 0.3786], ["Si", 0.3333, 0.6667, 0.3786], ["Si", 0.3333, 0.1667, 0.3786], ["Si", 0.5, 0.5, 0.3786], ["Si", 0.6667, 0.8333, 0.3786], ["Si", 0.5, 1.0, 0.3786], ["Si", 0.6667, 0.3333, 0.3786], ["Si", 0.8333, 0.6667, 0.3786], ["Si", 0.8333, 0.1667, 0.3786], ["C", 0.1667, 0.6667, 0.3648], ["C", 0.3333, 0.0, 0.3648], ["C", 0.1667, 0.1667, 0.3648], ["C", 0.3333, 0.5, 0.3648], ["C", 0.5, 0.8333, 0.3648], ["C", 0.5, 0.3333, 0.3648], ["C", 0.6667, 0.6667, 0.3648], ["C", 0.8333, 0.0, 0.3648], ["C", 0.6667, 0.1667, 0.3648], ["C", 0.8333, 0.5, 0.3648], ["C", 0.0, 0.8333, 0.3648], ["C", 0.0, 0.3333, 0.3648], ["H", 0.1667, 0.6667, 0.3415], ["H", 0.3333, 0.0, 0.3415], ["H", 0.1667, 0.1667, 0.3415], ["H", 0.3333, 0.5, 0.3415], ["H", 0.5, 0.8333, 0.3415], ["H", 0.5, 0.3333, 0.3415], ["H", 0.6667, 0.6667, 0.3415], ["H", 0.8333, 0.0, 0.3415], ["H", 0.6667, 0.1667, 0.3415], ["H", 0.8333, 0.5, 0.3415], ["H", 0.0, 0.8333, 0.3415], ["H", 0.0, 0.3333, 0.3415], ["Si", 0.9986, 0.499, 0.9998], ["Si", 0.1688, 0.8389, 0.9982], ["Si", 0.9996, 0.0018, 0.0002], ["Si", 0.1694, 0.331, 0.9978], ["Si", 0.3351, 0.6625, 0.9986], ["Si", 0.337, 0.1688, 0.0009], ["Si", 0.4984, 0.4985, 0.0014], ["Si", 0.667, 0.8323, 0.9986], ["Si", 0.5006, 0.9992, 0.9999], ["Si", 0.6626, 0.3316, 0.0002], ["Si", 0.8339, 0.6685, 0.9994], ["Si", 0.8319, 0.1662, 0.9994], ["C", 0.1674, 0.668, 0.012], ["C", 0.3339, 0.9993, 0.0136], ["C", 0.1662, 0.1649, 0.0138], ["C", 0.3309, 0.4958, 0.0144], ["C", 0.4998, 0.8304, 0.0133], ["C", 0.5001, 0.3345, 0.0156], ["C", 0.667, 0.6669, 0.0131], ["C", 0.8317, 0.9988, 0.0137], ["C", 0.6663, 0.1672, 0.0141], ["C", 0.8319, 0.5003, 0.0133], ["C", 0.9999, 0.8339, 0.0131], ["C", 0.0008, 0.3323, 0.0125], ["Si", 0.1675, 0.6677, 0.0539], ["Si", 0.3336, 0.9999, 0.0547], ["Si", 0.1668, 0.1671, 0.0548], ["Si", 0.3324, 0.499, 0.0549], ["Si", 0.5005, 0.833, 0.0544], ["Si", 0.5003, 0.3338, 0.0556], ["Si", 0.6672, 0.6674, 0.0547], ["Si", 0.8328, 0.9998, 0.0547], ["Si", 0.667, 0.1671, 0.0548], ["Si", 0.8331, 0.5004, 0.0546], ["Si", 0.0004, 0.8337, 0.0545], ["Si", 0.0008, 0.3332, 0.0542], ["C", 0.1667, 0.5, 0.0686], ["C", 0.3333, 0.8333, 0.0686], ["C", 0.1667, 1.0, 0.0686], ["C", 0.3333, 0.3333, 0.0686], ["C", 0.5, 0.6667, 0.0686], ["C", 0.5, 0.1667, 0.0686], ["C", 0.6667, 0.5, 0.0686], ["C", 0.8333, 0.8333, 0.0686], ["C", 0.6667, 1.0, 0.0686], ["C", 0.8333, 0.3333, 0.0686], ["C", 0.0, 0.6667, 0.0686], ["C", 0.0, 0.1667, 0.0686], ["Si", 0.1667, 0.5, 0.11], ["Si", 0.3333, 0.8333, 0.11], ["Si", 0.1667, 1.0, 0.11], ["Si", 0.3333, 0.3333, 0.11], ["Si", 0.5, 0.6667, 0.11], ["Si", 0.5, 0.1667, 0.11], ["Si", 0.6667, 0.5, 0.11], ["Si", 0.8333, 0.8333, 0.11], ["Si", 0.6667, 1.0, 0.11], ["Si", 0.8333, 0.3333, 0.11], ["Si", 0.0, 0.6667, 0.11], ["Si", 0.0, 0.1667, 0.11], ["C", 0.1667, 0.6667, 0.1238], ["C", 0.3333, 0.0, 0.1238], ["C", 0.1667, 0.1667, 0.1238], ["C", 0.3333, 0.5, 0.1238], ["C", 0.5, 0.8333, 0.1238], ["C", 0.5, 0.3333, 0.1238], ["C", 0.6667, 0.6667, 0.1238], ["C", 0.8333, 0.0, 0.1238], ["C", 0.6667, 0.1667, 0.1238], ["C", 0.8333, 0.5, 0.1238], ["C", 0.0, 0.8333, 0.1238], ["C", 0.0, 0.3333, 0.1238], ["Si", 0.1667, 0.6667, 0.165], ["Si", 0.3333, 0.0, 0.165], ["Si", 0.1667, 0.1667, 0.165], ["Si", 0.3333, 0.5, 0.165], ["Si", 0.5, 0.8333, 0.165], ["Si", 0.5, 0.3333, 0.165], ["Si", 0.6667, 0.6667, 0.165], ["Si", 0.8333, 0.0, 0.165], ["Si", 0.6667, 0.1667, 0.165], ["Si", 0.8333, 0.5, 0.165], ["Si", 0.0, 0.8333, 0.165], ["Si", 0.0, 0.3333, 0.165], ["C", 1.0, 0.5, 0.1786], ["C", 0.1667, 0.8333, 0.1786], ["C", 0.0, 0.0, 0.1786], ["C", 0.1667, 0.3333, 0.1786], ["C", 0.3333, 0.6667, 0.1786], ["C", 0.3333, 0.1667, 0.1786], ["C", 0.5, 0.5, 0.1786], ["C", 0.6667, 0.8333, 0.1786], ["C", 0.5, 1.0, 0.1786], ["C", 0.6667, 0.3333, 0.1786], ["C", 0.8333, 0.6667, 0.1786], ["C", 0.8333, 0.1667, 0.1786], ["Si", 1.0, 0.5, 0.22], ["Si", 0.1667, 0.8333, 0.22], ["Si", 0.0, 0.0, 0.22], ["Si", 0.1667, 0.3333, 0.22], ["Si", 0.3333, 0.6667, 0.22], ["Si", 0.3333, 0.1667, 0.22], ["Si", 0.5, 0.5, 0.22], ["Si", 0.6667, 0.8333, 0.22], ["Si", 0.5, 1.0, 0.22], ["Si", 0.6667, 0.3333, 0.22], ["Si", 0.8333, 0.6667, 0.22], ["Si", 0.8333, 0.1667, 0.22], ["C", 0.1667, 0.6667, 0.2338], ["C", 0.3333, 0.0, 0.2338], ["C", 0.1667, 0.1667, 0.2338], ["C", 0.3333, 0.5, 0.2338], ["C", 0.5, 0.8333, 0.2338], ["C", 0.5, 0.3333, 0.2338], ["C", 0.6667, 0.6667, 0.2338], ["C", 0.8333, 0.0, 0.2338], ["C", 0.6667, 0.1667, 0.2338], ["C", 0.8333, 0.5, 0.2338], ["C", 0.0, 0.8333, 0.2338], ["C", 0.0, 0.3333, 0.2338], ["H", 0.1667, 0.6667, 0.2572], ["H", 0.3333, 0.0, 0.2572], ["H", 0.1667, 0.1667, 0.2572], ["H", 0.3333, 0.5, 0.2572], ["H", 0.5, 0.8333, 0.2572], ["H", 0.5, 0.3333, 0.2572], ["H", 0.6667, 0.6667, 0.2572], ["H", 0.8333, 0.0, 0.2572], ["H", 0.6667, 0.1667, 0.2572], ["H", 0.8333, 0.5, 0.2572], ["H", 0.0, 0.8333, 0.2572], ["H", 0.0, 0.3333, 0.2572], ["Al", 0.6622, 0.0042, 0.9481], ["Al", 0.3654, 0.1383, 0.8373], ["O", 0.8303, 0.5157, 0.7886], ["O", 0.508, 0.5198, 0.6339], ["O", 0.0034, 0.993, 0.8539], ["N", 0.1783, 0.7312, 0.7448], ["N", 0.6721, 0.0771, 0.911], ["O", 0.2921, 0.9161, 0.6906], ["O", 0.956, 0.5085, 0.8391], ["O", 0.6338, 0.1869, 0.7633], ["Ge", 0.4911, 0.0372, 0.8931], ["Ge", 0.9206, 0.5803, 0.9416], ["O", 0.9546, 0.75, 0.8369], ["Ge", 0.7267, 0.2808, 0.9119], ["N", 0.6195, 0.9595, 0.8022], ["O", 0.7166, 0.265, 0.8212], ["Ge", 0.3176, 0.712, 0.894], ["O", 0.3416, 0.6371, 0.9644], ["O", 0.6515, 0.3404, 0.6356], ["O", 0.6557, 0.422, 0.8652], ["O", 0.1593, 0.9944, 0.7422], ["Al", 0.3397, 0.4953, 0.9424], ["O", 0.2018, 0.0753, 0.9232], ["N", 0.0085, 0.1373, 0.9043], ["O", 0.9101, 0.7443, 0.7345], ["O", 0.9288, 0.8417, 0.6806], ["N", 0.7737, 0.0493, 0.8497], ["Ge", 0.2038, 0.8934, 0.7644], ["N", 0.0338, 0.3732, 0.6887], ["O", 0.6766, 0.8254, 0.6338], ["N", 0.7576, 0.9921, 0.6824], ["Al", 0.8719, 0.3161, 0.712], ["O", 0.36, 0.6727, 0.6349], ["O", 0.846, 0.4413, 0.7333], ["O", 0.9133, 0.9564, 0.7989], ["N", 0.845, 0.3074, 0.8816], ["O", 0.641, 0.3286, 0.9651], ["Al", 0.8933, 0.8033, 0.8692], ["N", 0.347, 0.4018, 0.6863], ["N", 0.1641, 0.8298, 0.6368], ["Ge", 0.3728, 0.4389, 0.8277], ["Ge", 0.1211, 0.0738, 0.8859], ["O", 0.5826, 0.4195, 0.7597], ["O", 0.8612, 0.1881, 0.7361], ["N", 0.5821, 0.9144, 0.7354], ["O", 0.7755, 0.459, 0.9203], ["Ge", 0.5625, 0.5631, 0.7707], ["O", 0.4695, 0.5143, 0.863], ["O", 0.1312, 0.1057, 0.692], ["Al", 0.4826, 0.3562, 0.8834], ["O", 0.0153, 0.6542, 0.6892], ["O", 0.5294, 0.2199, 0.9083], ["N", 0.5087, 0.0073, 0.6397], ["Ge", 0.7592, 0.928, 0.8201], ["N", 0.7212, 0.2393, 0.6855], ["O", 0.2007, 0.4161, 0.8328], ["Ge", 0.1564, 0.5689, 0.7641], ["O", 0.4924, 0.4897, 0.9655], ["Ge", 0.1953, 0.7393, 0.7052], ["Al", 0.0448, 0.9335, 0.8198], ["Al", 0.1404, 0.5395, 0.8369], ["O", 0.9953, 0.0076, 0.9643], ["O", 0.3044, 0.188, 0.8708], ["Al", 0.9923, 0.7476, 0.6575], ["O", 0.0531, 0.8767, 0.893], ["O", 0.5616, 0.6936, 0.6858], ["N", 0.1826, 0.3264, 0.9598], ["Al", 0.8495, 0.1353, 0.8849], ["Ge", 0.968, 0.6356, 0.8099], ["N", 0.3106, 0.1361, 0.6392], ["Ge", 0.7465, 0.7487, 0.9392], ["Ge", 0.4856, 0.7369, 0.7189], ["N", 0.7438, 0.7354, 0.8996], ["O", 0.5068, 0.7973, 0.8813], ["O", 0.8473, 0.6718, 0.6337], ["N", 0.4855, 0.0712, 0.8542], ["N", 0.837, 0.1748, 0.6347], ["Ge", 0.3297, 0.9758, 0.6529], ["Al", 0.7174, 0.3734, 0.7652], ["O", 0.818, 0.1508, 0.9641], ["Ge", 0.5293, 0.515, 0.7029], ["Al", 0.8818, 0.8325, 0.7649], ["Ge", 0.5557, 0.0034, 0.7684], ["O", 0.4377, 0.3993, 0.9175], ["O", 0.2264, 0.0207, 0.8159], ["Al", 0.4912, 0.3272, 0.9471], ["O", 0.9797, 0.4896, 0.9644], ["N", 0.8362, 0.6734, 0.9605], ["Al", 0.5121, 0.6724, 0.6484], ["O", 0.9788, 0.9941, 0.633], ["O", 0.1644, 0.8542, 0.963], ["Ge", 0.2905, 0.2144, 0.674], ["N", 0.3343, 0.8834, 0.9087], ["O", 0.302, 0.5594, 0.9101], ["N", 0.4931, 0.5878, 0.7361], ["N", 0.6725, 0.8379, 0.9596], ["Ge", 0.7816, 0.3753, 0.8527], ["O", 0.376, 0.9527, 0.7784], ["O", 0.8877, 0.9561, 0.7359], ["O", 0.4243, 0.3116, 0.8223], ["Ge", 0.0949, 0.1558, 0.9404], ["Ge", 0.7736, 0.0175, 0.7215], ["Ge", 0.689, 0.0927, 0.6608], ["Al", 0.8567, 0.5919, 0.7143], ["Ge", 0.6353, 0.0809, 0.8331], ["O", 0.1513, 0.3348, 0.6344], ["Ge", 0.5933, 0.6993, 0.8746], ["O", 0.3517, 0.1838, 0.9662], ["O", 0.065, 0.6795, 0.9186], ["O", 0.5117, 0.994, 0.965], ["Ge", 0.1707, 0.875, 0.9239], ["Ge", 0.6287, 0.3312, 0.6742], ["O", 0.4503, 0.2185, 0.6878], ["Al", 0.9986, 0.3384, 0.6493], ["O", 0.9972, 0.4888, 0.6337], ["O", 0.7207, 0.77, 0.8446], ["N", 0.3026, 0.6501, 0.7019], ["O", 0.227, 0.6743, 0.8614], ["Al", 0.0262, 0.947, 0.7137], ["O", 0.7131, 0.7244, 0.7806], ["O", 0.1381, 0.6299, 0.8019], ["N", 0.6849, 0.5048, 0.6923], ["Al", 0.8423, 0.9162, 0.6586], ["O", 0.0336, 0.8095, 0.7865], ["O", 0.4375, 0.5534, 0.7974], ["Ge", 0.2185, 0.4584, 0.6934]]}, "definitions": "The barrier for holes is the channel's valence edge less the insulator's, and that for electrons is the insulator's conduction edge less the channel's. By our own rule, the glass's valence edge passes over one filled level for every 20 anions, which in oxides usually puts it 0.2 to 0.7 eV under the highest, and with nitrogen can put it further. Its conduction edge passes over up to as many empty levels that are spread over fewer than ten atoms.", "run_times": ["r²SCAN and HSE06 on the channel's crystal (8 atoms): 8 s on 16 vCPUs (Intel Xeon).", "melt, quench and vibrations of the glass with PET-MAD, 6 runs (123 atoms): 1,290 to 2,899 s each on 4 vCPUs (AMD EPYC, Intel Xeon).", "r²SCAN relaxation of the glass in the DFT code, 6 runs (123 atoms): 88 to 394 s each on 16 vCPUs (AMD EPYC, Intel Xeon).", "levels of the glass in the DFT code, once with HSE06 and twice with dielectric-dependent PBE0, 6 runs (123 atoms): 463 to 954 s each on 16 vCPUs (AMD EPYC, Intel Xeon).", "melt and quench of the insulator on the channel with PET-MAD, 10 runs (294 atoms): 777 to 1,402 s each on 16 vCPUs (AMD EPYC, Intel Xeon).", "r²SCAN relaxation of the stack in the DFT code, 10 runs (390 atoms): 213 to 458 s each on 16 vCPUs (AMD EPYC, Intel Xeon)."]}